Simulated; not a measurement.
{"material": "amorphous SiO₂/largely crystalline HfO₂ with an oxide layer of 50% Gd and 50% Sm", "family": "dipole layers between amorphous silica and largely crystalline hafnia", "design": {"dopant": "Sm", "codopant": "Gd", "share": 50}, "added_cations_1e14_per_cm2": {"Gd": 3.63, "Sm": 3.63}, "method": "Learned potentials made this structure. NEP89 quenched the two films, and PET-MAD relaxed them, and then, with every mass set to 25 u, melted the middle of the stack at 5000 K, held it at 3200 K for 4.5 ps, cooled it to 1400 K in 9 ps and then to 100 K, and relaxed it. r²SCAN in VASP at 420 eV (PAW, Γ point, dipole correction) then relaxed it for up to 12 steps, towards 0.12 eV/Å. Atoms tagged 0 stayed where the potentials put them, and those tagged 2 moved as one body. A threshold shift is the vacuum step of a blank, which is the same stack with a layer of HfO₂, less this stack's. The learned potential is poor for open 4f shells, so it melted Y in place of Gd, and only the DFT relaxation tells the two apart. There Gd is trivalent, with its 4f electrons held in the core, so their levels are left out of the gap. The learned potential is poor for open 4f shells, so it melted Y in place of Sm, and only the DFT relaxation tells the two apart. There Sm is trivalent, with its 4f electrons held in the core, so their levels are left out of the gap. Our DFT code has no PAW file of Eu, Gd or Yb with 4f in the core, so VASP calculated these cells. The undoped ones are our DFT code's.", "check_against_measurements": "This method missed its check: for six elements, differences between mean shifts were 0.32 V off, where 0.25 was allowed and predicting no change gives 0.44. That supports a large change's direction, and not its size. The other quantities are unchecked. Measured with Gd alone, in other stacks: about −0.35 V from a cap of unknown dose, though +0.11 V without the gate's silicon overlayer (Caraveo-Frescas et al., Applied Physics Letters, 2012). No measured shift was compared for Sm.", "limits": "There is no silicon channel, gate metal or fixed charge, and the layer was put at the interface by hand. The potentials have no explicit long-range electrostatics. PET-MAD's energies favour large dipoles more than r²SCAN's do, so it probably exaggerates differences between layers. The slab's free faces can set its gap. The melt's height is fixed by an assumed volume for each oxide, which the added thickness mostly repeats.", "note": "This is one small glass. Its step scatters from glass to glass by 0.6 to 1.2 V, depending on the layer, so only the mean of many is a prediction. A state's shares are of its weight inside VASP's PAW spheres, and another division would give other shares.", "caution": "Some of these results are doubtful; see the notes after them.", "zero_of_the_shifts": "The blank only adds HfO₂ to HfO₂, which should shift nothing, yet its vacuum step lies 0.26 ± 0.05 V from that of the stack with no layer, for an unknown cause. So the zero of these shifts is unsure by about that much, and those from the blank were mostly more negative than the measured ones.", "threshold_shift_of_all_cells_V": {"mean": -0.564, "standard_error": 0.083, "cells": 127, "mean_from_the_stack_with_no_layer": -0.296}, "r2SCAN": {"vacuum_step_hafnia_less_silica_eV": -0.492, "slab_gap_eV": 4.416, "highest_filled_state_shares": {"Si": 0.0, "O": 0.92, "Hf": 0.07, "Sm": 0.01, "Gd": 0.0}, "lowest_empty_state_shares": {"Si": 0.11, "O": 0.35, "Hf": 0.28, "Sm": 0.09, "Gd": 0.16}, "threshold_shift_V": -1.124, "largest_force_left_eV_per_angstrom": 0.099, "dopants": {"Gd": {"effective_coordination_number": 5.58, "oxygen_bond_angstrom": 2.298, "share_of_its_oxygens_on_Si": 0.33, "share_of_its_oxygens_on_Hf": 0.62}, "Sm": {"effective_coordination_number": 5.69, "oxygen_bond_angstrom": 2.345, "share_of_its_oxygens_on_Si": 0.52, "share_of_its_oxygens_on_Hf": 0.56}}, "Si_O_Si_bridges": 42, "oxygens_on_one_Si": 12, "O_O_bonds": 0}, "structure_from_the_learned_potentials": {"cell_angstrom": [10.5, 10.5, 29.0], "elements": "Si O Si O O O O O O Si O O O O Si Si O Si O Si O O O O Si O Si Si O O Si O O Si Si Si O O O Si O Si O O O Si Si Si Si O O O O O O O O O O O Si Si O O Si O O Si O O O O Hf O O O O O O O O O O O Hf Hf Hf O Hf O O O O O Hf Hf O O Hf O Hf O O O Hf O O O O Hf Hf O O Hf O O O O Hf Hf O O Hf Hf O O Hf O O Hf O O O Hf Hf O O O Hf O Hf O Hf O O Sm Gd O Gd O Sm Sm Gd O O O Gd O O O O O O Sm", "tags": "11101010110010101110000110000110000010011010110111100110111000100001110011112122211211121222111221212222121122212221211121121112211112211221222211111111111111111111", "positions_angstrom": [[2.709, 8.76, 15.319], [10.44, 0.661, 10.116], [0.263, 9.72, 10.81], [9.895, 1.526, 6.203], [8.093, 2.869, 14.435], [2.95, 8.216, 5.481], [1.23, 9.297, 15.899], [3.954, 6.67, 8.906], [8.175, 1.221, 12.284], [8.066, 10.208, 11.687], [7.539, 0.433, 5.434], [5.524, 9.154, 5.406], [2.149, 6.914, 11.968], [8.316, 4.594, 7.846], [6.654, 7.717, 13.05], [4.426, 3.384, 8.729], [8.438, 4.048, 12.262], [6.978, 5.301, 8.59], [1.696, 2.41, 10.589], [0.412, 2.685, 6.746], [1.203, 8.597, 7.392], [1.874, 0.763, 8.37], [1.94, 2.366, 6.329], [6.384, 6.84, 8.339], [8.455, 5.465, 11.405], [10.326, 4.081, 6.181], [7.068, 9.426, 5.876], [8.041, 10.284, 8.476], [0.317, 2.795, 8.375], [7.676, 6.531, 12.39], [1.978, 2.85, 12.116], [9.375, 7.399, 7.426], [2.1, 6.208, 6.975], [9.219, 7.242, 5.809], [4.06, 9.236, 6.135], [2.875, 1.327, 7.18], [2.801, 9.577, 13.91], [3.12, 4.274, 8.4], [8.546, 5.795, 5.484], [7.689, 2.669, 12.884], [6.136, 2.684, 12.492], [1.636, 7.568, 6.202], [7.072, 9.193, 12.45], [5.764, 4.244, 8.375], [7.589, 5.321, 10.094], [4.8, 3.335, 11.835], [8.265, 1.59, 6.311], [5.049, 7.841, 8.763], [1.204, 5.819, 11.234], [4.676, 2.96, 10.257], [7.762, 10.169, 10.076], [0.289, 7.352, 5.276], [3.415, 0.221, 6.136], [10.038, 5.871, 11.349], [5.036, 8.598, 10.171], [9.588, 9.929, 8.14], [0.057, 1.449, 15.558], [3.518, 2.535, 12.469], [9.603, 9.649, 11.997], [7.849, 1.303, 7.89], [10.303, 8.498, 8.19], [2.657, 5.803, 8.45], [1.516, 5.828, 9.631], [7.112, 9.356, 7.508], [8.732, 4.411, 6.302], [4.313, 8.902, 7.686], [8.168, 8.371, 5.274], [0.951, 1.676, 9.367], [1.617, 9.832, 11.634], [0.124, 8.427, 9.806], [4.19, 2.051, 7.826], [7.878, 3.098, 5.81], [1.244, 3.133, 15.435], [3.87, 9.041, 16.39], [0.812, 5.835, 20.105], [7.056, 7.513, 14.599], [0.79, 4.196, 23.724], [2.408, 7.186, 15.104], [4.292, 4.196, 23.725], [0.791, 9.445, 23.725], [9.543, 1.787, 21.715], [1.93, 3.172, 17.39], [2.68, 0.491, 18.058], [7.792, 9.444, 23.724], [6.256, 6.842, 16.312], [8.523, 1.904, 16.27], [6.031, 7.091, 19.588], [4.293, 9.445, 23.725], [2.589, 6.99, 19.645], [6.042, 9.762, 21.905], [6.04, 1.789, 21.716], [9.543, 9.762, 21.904], [0.884, 3.135, 19.854], [9.712, 5.9, 18.094], [7.861, 4.598, 18.24], [2.541, 8.294, 23.296], [4.288, 7.005, 23.662], [9.565, 3.377, 17.948], [9.543, 3.045, 23.298], [4.278, 0.653, 20.095], [4.292, 5.63, 22.195], [7.794, 4.195, 23.726], [7.794, 7.003, 23.665], [4.293, 1.755, 23.672], [9.476, 2.029, 19.656], [2.542, 4.514, 21.906], [9.873, 7.198, 14.517], [4.304, 5.899, 20.131], [9.543, 4.509, 21.902], [6.042, 3.044, 23.298], [9.543, 8.294, 23.296], [9.4, 0.867, 18.012], [0.792, 7.003, 23.669], [4.294, 0.383, 22.199], [2.536, 7.04, 21.711], [4.147, 8.334, 19.455], [0.793, 1.754, 23.671], [0.752, 0.651, 20.011], [6.074, 1.985, 19.502], [2.6, 1.877, 19.557], [2.544, 1.792, 21.717], [3.01, 3.947, 15.074], [9.567, 7.346, 19.526], [2.542, 3.046, 23.3], [1.051, 8.279, 19.294], [7.004, 2.911, 17.393], [0.728, 4.52, 18.463], [6.043, 4.512, 21.907], [6.043, 7.038, 21.713], [4.348, 9.853, 18.183], [7.783, 8.299, 19.748], [7.784, 0.679, 20.046], [5.959, 5.644, 18.092], [7.793, 0.38, 22.198], [0.792, 5.632, 22.195], [7.725, 3.212, 19.822], [2.33, 5.816, 17.938], [7.792, 1.753, 23.667], [0.794, 0.382, 22.198], [7.805, 5.843, 19.967], [7.794, 5.629, 22.196], [9.545, 7.037, 21.713], [6.042, 8.295, 23.295], [2.543, 9.766, 21.908], [4.8, 5.801, 15.63], [3.532, 5.709, 13.784], [0.377, 7.083, 16.247], [5.892, 0.551, 18.095], [3.954, 4.404, 17.186], [4.713, 4.869, 12.192], [8.76, 5.488, 14.415], [0.725, 10.477, 13.896], [0.66, 10.07, 18.0], [1.153, 2.158, 13.338], [5.05, 7.539, 12.957], [0.12, 4.704, 15.56], [3.53, 8.625, 11.779], [4.283, 3.008, 18.995], [7.807, 0.216, 16.019], [1.649, 4.472, 12.126], [6.081, 8.272, 17.755], [9.561, 8.486, 17.736], [7.788, 5.55, 16.32], [7.764, 9.81, 18.093]]}, "structure_after_r2SCAN": {"cell_angstrom": [10.5, 10.5, 29.0], "elements": "Si O Si O O O O O O Si O O O O Si Si O Si O Si O O O O Si O Si Si O O Si O O Si Si Si O O O Si O Si O O O Si Si Si Si O O O O O O O O O O O Si Si O O Si O O Si O O O O Hf O O O O O O O O O O O Hf Hf Hf O Hf O O O O O Hf Hf O O Hf O Hf O O O Hf O O O O Hf Hf O O Hf O O O O Hf Hf O O Hf Hf O O Hf O O Hf O O O Hf Hf O O O Hf O Hf O Hf O O Sm Gd O Gd O Sm Sm Gd O O O Gd O O O O O O Sm", "tags": "11101010110010101110000110000110000010011010110111100110111000100001110011112122211211121222111221212222121122212221211121121112211112211221222211111111111111111111", "positions_angstrom": [[2.912, 8.75, 15.205], [10.44, 0.662, 10.111], [0.27, 9.707, 10.779], [9.895, 1.526, 6.203], [8.236, 2.857, 14.34], [2.95, 8.216, 5.481], [1.435, 9.238, 15.826], [3.954, 6.67, 8.906], [8.236, 1.223, 12.204], [8.08, 10.2, 11.664], [7.539, 0.433, 5.434], [5.524, 9.154, 5.406], [2.161, 6.911, 11.9], [8.316, 4.594, 7.846], [6.708, 7.722, 13.028], [4.426, 3.384, 8.729], [8.396, 4.036, 12.124], [6.964, 5.313, 8.54], [1.758, 2.384, 10.561], [0.412, 2.685, 6.746], [1.203, 8.597, 7.392], [1.874, 0.763, 8.37], [1.94, 2.366, 6.329], [6.361, 6.822, 8.195], [8.438, 5.486, 11.334], [10.326, 4.081, 6.181], [7.068, 9.426, 5.876], [8.041, 10.284, 8.476], [0.317, 2.795, 8.375], [7.727, 6.585, 12.314], [2.005, 2.862, 12.083], [9.375, 7.399, 7.426], [2.1, 6.208, 6.975], [9.219, 7.242, 5.809], [4.06, 9.236, 6.135], [2.875, 1.327, 7.18], [2.925, 9.548, 13.791], [3.12, 4.274, 8.4], [8.546, 5.795, 5.484], [7.738, 2.655, 12.821], [6.163, 2.618, 12.497], [1.636, 7.568, 6.202], [7.081, 9.221, 12.461], [5.764, 4.244, 8.375], [7.575, 5.437, 10.025], [4.903, 3.339, 11.766], [8.265, 1.59, 6.311], [5.077, 7.82, 8.718], [1.192, 5.83, 11.194], [4.73, 2.874, 10.22], [7.764, 10.151, 10.062], [0.289, 7.352, 5.276], [3.415, 0.221, 6.136], [10.034, 5.864, 11.33], [5.168, 8.569, 10.119], [9.588, 9.929, 8.14], [0.163, 1.394, 15.51], [3.564, 2.703, 12.452], [9.603, 9.6, 11.95], [7.849, 1.303, 7.89], [10.303, 8.498, 8.19], [2.657, 5.803, 8.45], [1.487, 5.829, 9.59], [7.112, 9.356, 7.508], [8.732, 4.411, 6.302], [4.313, 8.902, 7.686], [8.168, 8.371, 5.274], [0.955, 1.674, 9.366], [1.639, 9.805, 11.566], [0.11, 8.404, 9.794], [4.19, 2.051, 7.826], [7.878, 3.098, 5.81], [1.384, 3.029, 15.385], [4.08, 9.075, 16.244], [0.956, 5.699, 19.968], [7.177, 7.473, 14.556], [0.921, 4.057, 23.566], [2.645, 7.166, 15.04], [4.423, 4.057, 23.566], [0.922, 9.306, 23.567], [9.674, 1.648, 21.557], [2.066, 3.032, 17.33], [2.826, 0.405, 17.95], [7.922, 9.305, 23.566], [6.385, 6.683, 16.215], [8.654, 1.85, 16.149], [6.15, 6.956, 19.453], [4.424, 9.305, 23.566], [2.724, 6.858, 19.511], [6.173, 9.623, 21.747], [6.171, 1.65, 21.557], [9.674, 9.622, 21.746], [0.995, 3.007, 19.733], [9.843, 5.771, 17.997], [8.0, 4.489, 18.125], [2.672, 8.155, 23.137], [4.419, 6.865, 23.504], [9.698, 3.278, 17.815], [9.674, 2.906, 23.139], [4.41, 0.507, 19.955], [4.423, 5.49, 22.036], [7.925, 4.056, 23.567], [7.925, 6.864, 23.507], [4.424, 1.616, 23.514], [9.596, 1.922, 19.528], [2.672, 4.374, 21.748], [10.119, 7.267, 14.451], [4.428, 5.758, 19.969], [9.674, 4.37, 21.744], [6.173, 2.905, 23.14], [9.674, 8.155, 23.138], [9.511, 0.795, 17.878], [0.923, 6.864, 23.511], [4.424, 0.243, 22.041], [2.667, 6.901, 21.553], [4.256, 8.195, 19.314], [0.924, 1.615, 23.512], [0.88, 0.535, 19.888], [6.22, 1.856, 19.381], [2.733, 1.774, 19.435], [2.675, 1.653, 21.558], [3.149, 3.782, 15.019], [9.693, 7.209, 19.402], [2.673, 2.907, 23.141], [1.194, 8.126, 19.135], [7.137, 2.797, 17.287], [0.854, 4.395, 18.351], [6.174, 4.373, 21.748], [6.174, 6.898, 21.555], [4.467, 9.761, 18.092], [7.91, 8.135, 19.602], [7.902, 0.559, 19.9], [6.11, 5.503, 17.976], [7.924, 0.24, 22.039], [0.922, 5.492, 22.037], [7.866, 3.089, 19.69], [2.447, 5.695, 17.795], [7.923, 1.614, 23.509], [0.924, 0.243, 22.04], [7.934, 5.703, 19.836], [7.925, 5.49, 22.037], [9.676, 6.898, 21.555], [6.173, 8.155, 23.137], [2.674, 9.626, 21.749], [4.972, 5.637, 15.497], [3.608, 5.59, 13.67], [0.636, 6.999, 16.229], [5.988, 0.461, 17.944], [4.119, 4.251, 17.094], [4.941, 4.9, 11.998], [8.974, 5.505, 14.281], [0.694, 10.316, 13.867], [0.788, 9.987, 17.896], [1.217, 2.141, 13.296], [5.112, 7.518, 12.939], [0.352, 4.664, 15.493], [3.596, 8.619, 11.713], [4.423, 2.87, 18.928], [8.011, 0.161, 15.761], [1.627, 4.472, 12.063], [6.153, 8.109, 17.636], [9.724, 8.338, 17.606], [7.945, 5.445, 16.215], [7.878, 9.674, 17.883]]}, "notes_on_the_results": {"known_limit": "Where our DFT code holds a lanthanide's 4f shell in the core, it uses pslibrary's PAW files with an added f projector. That projector was set by agreement with VASP, so a repeat in VASP isn't wholly independent. "}, "run_times": ["melt and quench of 2 cells with the learned potential PET-MAD, 64 runs (164 atoms): 3,923 to 6,856 s each on 4 vCPUs (AMD EPYC).", "r²SCAN relaxation in VASP, 127 runs (164 atoms): 1,276 to 7,498 s each on 16 vCPUs (AMD EPYC, Intel Xeon).", "HSE06 single point in VASP, 4 runs (164 atoms): 1,474 to 2,266 s each on 16 vCPUs (AMD EPYC)."]}